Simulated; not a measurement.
{"formula": "Pd15PtCu4", "space_group": "P4/mmm", "property": "magnetic ground state among collinear orders", "method": {"name": "r²SCAN", "program": "dft", "known_error": "On metals with no moment on V to Ni or in an f shell in our tests, it told rightly whether a magnet has a net moment or is an antiferromagnet in 4 of 7, gave moments to 7 of 18 that have no magnetic order, and made weak magnets' moments several times too large. Its competing phases and elements may have used any of our builds. Put on one zero, their energies agreed within 0.13 meV per atom in nine of ten, but about one magnetic run in fifty ended in another state."}, "notes": ["The moments are spins alone, and a site's is that within a sphere whose radius is about 0.4 of its atom's shortest bond.", "A label such as Pd1 counts that element's sites, in the structure's order.", "The values with spin–orbit coupling rest on a further run, with no atom moved and the spins started along c. All the others leave it out.", "The magnetic orders were compared without spin–orbit coupling, which is strong on Pt, and can change which is lowest."], "caution": "Some of these results are doubtful; see the notes after them.", "values": {"magnetic_order": "ferromagnetic", "kind_of_order_is_decided_in_this_method": false, "net_moment_μB_per_formula_unit": 2.76, "magnetisation_T": 0.11, "site_moments_μB": {"Pd1": 0.17, "Pd2": 0.08, "Pd3": 0.19, "Pd4": 0.09, "Pd5": 0.26, "Pd6": 0.14, "Pt": 0.34}, "spin_polarisation_at_fermi_level_percent": -19, "with_spin_orbit": {"sizes_of_spin_moments_μB": {"Pd": 0.02, "Pt": 0.07}, "net_spin_moment_μB_per_formula_unit": 0.41}, "without_it_on_the_same_k_points": {"sizes_of_spin_moments_μB": {"Pd": {"from": 0.03, "to": 0.25}, "Pt": 0.34}, "net_spin_moment_μB_per_formula_unit": 2.3}, "list_of_orders": [{"order": "parallel spins", "energy_meV_per_magnetic_atom": 0}, {"order": "the ground state's order", "energy_meV_per_magnetic_atom": 0.3}, {"order": "no moments", "energy_meV_per_magnetic_atom": 3.3}]}, "structure": {"cell": {"a": 3.86, "c": 19.223}, "sites": [["Pd", "1a", 0, 0, 0], ["Pd", "2e", 0, 0.5, 0.5], ["Pd", "2g", 0, 0, 0.2036], ["Pd", "2g", 0, 0, 0.4011], ["Pd", "4i", 0, 0.5, 0.1041], ["Pd", "4i", 0, 0.5, 0.3022], ["Pt", "1c", 0.5, 0.5, 0], ["Cu", "2h", 0.5, 0.5, 0.2031], ["Cu", "2h", 0.5, 0.5, 0.4011]], "relaxed_in": "r²SCAN", "starting_structure": "a calculated one from the Alexandria database"}, "ground_state": {"method": "r²SCAN", "program": "dft", "energy_above_hull_meV_per_atom": 8}, "notes_on_the_results": {"notes": ["By their coarse meshes of k-points, the list's energies can be several meV off.", "The polarisation is averaged over about 0.1 eV, and is negative since it favours the minority spin.", "The magnetic order is undecided, since the lowest states are too close to rank with confidence. One of them has opposed spins and no net moment, and the values are for another. DFT often gives a metal weak moments that the real one lacks, so this one's may not be real.", "This is the lowest state found from 53 collinear starts. The list's distances and energies, per magnetic atom, are from rougher runs with fewer k-points, on the structure relaxed from parallel spins. With the full k-points, and relaxed only where that promised a gain, the best other state lies 0.5 meV per magnetic atom higher. The atoms that count as magnetic here are 2/5 of the Pd and all of the Pt."]}}